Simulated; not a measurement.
{"formula": "Ti7Zn2In3", "space_group": "Fmmm", "property": "magnetic ground state among collinear orders", "method": {"name": "r²SCAN", "program": "dft", "known_error": "On metals with no moment on V to Ni or in an f shell in our tests, it told rightly whether a magnet has a net moment or is an antiferromagnet in 4 of 7, gave moments to 7 of 18 that have no magnetic order, and made weak magnets' moments several times too large. Its competing phases and elements may have used any of our builds. Put on one zero, their energies agreed within 0.13 meV per atom in nine of ten, but about one magnetic run in fifty ended in another state."}, "notes": ["The moments are spins alone, and a site's is that within a sphere whose radius is about 0.4 of its atom's shortest bond.", "A label such as Ti1 counts that element's sites, in the structure's order.", "r²SCAN can give a metal moments that are too large, or that the real one lacks, and can choose the wrong order."], "caution": "Some of these results are doubtful; see the notes after them.", "values": {"magnetic_order": "antiferromagnetic", "kind_of_order_is_decided_in_this_method": true, "net_moment_μB_per_formula_unit": 0.0, "site_moments_μB": {"Ti1": [0.6, -0.6], "Ti2": [0.99, -0.99], "Ti3": [0.95, -0.95]}, "list_of_orders": [{"order": "the ground state's order (spins opposed in none of the Ti2–Ti3 pairs at 2.87 Å, 1/3 of the Ti3–Ti3 pairs at 2.88 Å and half of the Ti1–Ti3 pairs at 2.96 Å)", "energy_meV_per_magnetic_atom": -26}, {"order": "spins opposed in none of the Ti2–Ti3 pairs at 2.87 Å, none of the Ti3–Ti3 pairs at 2.88 Å and half of the Ti1–Ti3 pairs at 2.96 Å", "energy_meV_per_magnetic_atom": -14.0}, {"order": "spins opposed in all of the Ti2–Ti3 pairs at 2.87 Å, none of the Ti3–Ti3 pairs at 2.88 Å and half of the Ti1–Ti3 pairs at 2.96 Å (0.5 to 1.0 μB on Ti)", "energy_meV_per_magnetic_atom": -2.4}, {"order": "parallel spins", "energy_meV_per_magnetic_atom": 0}]}, "structure": {"cell": {"a": 5.766, "b": 8.606, "c": 17.233}, "sites": [["Ti", "4a", 0, 0, 0], ["Ti", "8f", 0.25, 0.25, 0.25], ["Ti", "16j", 0.25, 0.25, 0.0837], ["Zn", "8i", 0, 0, 0.1616], ["In", "4b", 0, 0, 0.5], ["In", "8i", 0, 0, 0.3268]], "relaxed_in": "r²SCAN", "starting_structure": "a calculated one from the Alexandria database"}, "ground_state": {"method": "r²SCAN", "program": "dft", "energy_above_hull_meV_per_atom": 54}, "notes_on_the_results": {"notes": ["By their coarse meshes of k-points, the list's energies can be several meV off.", "Spins are parallel out to 2.87 Å, and opposed in 1/3 of the Ti3–Ti3 pairs at 2.88 Å and in half of the Ti1–Ti3 pairs at 2.96 Å. The spins form (011) layers 1.3 Å apart, three up and three down.", "This is the lowest state found from 26 collinear starts. The list's distances and energies, per Ti, are from rougher runs with fewer k-points, on one structure close to the final one. With the two compared states relaxed and with the full k-points, this state lies 21 meV per Ti below parallel spins. The list leaves out further states, from −1.0 up.", "In its magnetic order, a distortion strains the crystal by up to 0.2% and shifts atoms by up to 0.02 Å, which is averaged out in the structure that is given."]}}